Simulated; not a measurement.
{"formula": "Y2ScSi2", "space_group": "Immm", "property": "Bader charges", "method": {"name": "r²SCAN, with Bader's analysis of the density", "program": "our DFT code", "known_error": "In our tests on over 100 crystals, our DFT code's and VASP's mean charges of an element differed by 0.01 e in the median, and by about 0.3 e at most, in perchlorates, where our DFT code's match a calculation with all the electrons."}, "notes": ["A Bader charge is not an oxidation state: in a salt it's usually smaller, and in an alloy it also counts how the atoms share the space.", "Our own script averages the atoms' charges, and gives any maximum of the density on a bond between two like atoms of a non-metal or metalloid to those atoms.", "Electrons between the atoms, as in an electride, count as an atom's unless the density has a maximum there.", "The remaining notes are on the crystal's structure and ground state.", "r²SCAN can give a metal moments that are too large, or that the real one lacks, and can choose the wrong order."], "caution": "The crystal's structure or ground state is in some doubt; see the notes after the results.", "values": {"mean_charges_e": {"Y": 1.46, "Sc": 1.04, "Si": -1.98}, "mean_basin_volumes_Å3": {"Y": 17.9, "Sc": 16.2, "Si": 30.1}}, "structure": {"cell": {"a": 4.19, "b": 6.004, "c": 8.935}, "sites": [["Y", "4i", 0, 0, 0.2967], ["Sc", "2b", 0, 0.5, 0.5], ["Si", "4g", 0, 0.2932, 0]], "relaxed_in": "r²SCAN", "starting_structure": "a calculated one from the Alexandria database"}, "ground_state": {"method": "r²SCAN", "program": "our DFT code", "energy_above_hull_meV_per_atom": 47, "magnetic_order": "antiferromagnetic"}, "notes_on_the_results": {"notes": ["The remaining notes are on the crystal's structure and ground state.", "The crystal lies 47 meV per atom above another structure of this formula, one built by analogy with a form of Sm₂ScSi₂, in space group P4/mbm."]}, "run_times": {"this_property": ["Our DFT code, r²SCAN single point with Bader charges (10 atoms, 384 k-points, spin-polarised): 47 s on 16 vCPUs (AMD EPYC)."]}}